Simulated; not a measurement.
{"formula": "SiC", "space_group": "P6_3mc", "property": "Seebeck coefficient against doping and temperature", "of": {"carriers": "holes"}, "method": {"name": "Boltzmann equation at a constant relaxation time, on r²SCAN's bands with spin–orbit coupling", "program": "Our DFT code and BoltzTraP2 26.3.1"}, "notes": ["BoltzTraP2 interpolated the bands from 178 k-points that symmetry leaves distinct, and misses further points near the edges by about 1 meV.", "Each mass is that of one parabolic band with as many holes and the same conductivity or Seebeck coefficient.", "The values without an axis are for grains of all orientations side by side.", "While one sign of carrier conducts, the coefficient depends on how the relaxation time changes with energy, and not on its length. The second set of values has scattering in proportion to the density of states, which in doped crystals missed measurements by more, nearly always falling short, and sometimes had the wrong sign.", "Doping only moves the Fermi level in the static crystal's bands, which is crude at 10²¹ per cm³. Phonon drag and polarons are left out, and whether the crystal can be so doped or so heated isn't calculated.", "The remaining notes are on the crystal's structure and ground state.", "The gap in r²SCAN is typically 20 to 30% too narrow, by our tests."], "caution": "Some of these results are doubtful; see the notes after them.", "values": {"net_doping_per_cm3": [1e+18, 1e+19, 1e+20, 1e+21], "seebeck_coefficient_microvolt_per_K": {"300 K": [584, 386, 196, 65], "600 K": [678, 480, 285, 117], "900 K": [734, 535, 339, 158]}, "seebeck_coefficient_with_scattering_by_density_of_states_microvolt_per_K": {"300 K": [533, 337, 156, 44], "600 K": [626, 428, 236, 84], "900 K": [681, 483, 288, 118]}, "seebeck_coefficient_by_axis_microvolt_per_K": {"a": {"300 K": [584, 386, 194, 62], "600 K": [673, 475, 280, 114], "900 K": [729, 530, 334, 154]}, "c": {"300 K": [583, 386, 200, 71], "600 K": [688, 490, 296, 124], "900 K": [744, 546, 349, 164]}}, "conductivity_over_relaxation_time_1e18_per_ohm_m_s": {"300 K": [0.023, 0.23, 2.3, 26], "600 K": [0.024, 0.24, 2.4, 26], "900 K": [0.025, 0.25, 2.5, 26]}, "conductivity_over_relaxation_time_by_axis_1e18_per_ohm_m_s": {"a": {"300 K": [0.025, 0.25, 2.5, 26], "600 K": [0.025, 0.25, 2.6, 26], "900 K": [0.026, 0.26, 2.6, 26]}, "c": {"300 K": [0.02, 0.2, 2.0, 25], "600 K": [0.022, 0.22, 2.2, 26], "900 K": [0.024, 0.24, 2.4, 26]}}, "fermi_level_below_the_valence_band_top_eV": {"300 K": [-0.11, -0.04, 0.03, 0.19], "600 K": [-0.27, -0.15, -0.02, 0.17], "900 K": [-0.45, -0.27, -0.09, 0.15]}, "conductivity_mass_in_electron_masses": {"300 K": [1.2, 1.2, 1.2, 1.1], "600 K": [1.2, 1.2, 1.2, 1.1], "900 K": [1.1, 1.1, 1.1, 1.1]}, "seebeck_mass_in_electron_masses": {"300 K": [2.0, 2.0, 2.0, 2.2], "600 K": [2.1, 2.1, 2.1, 2.2], "900 K": [2.1, 2.1, 2.1, 2.2]}, "highest_power_factor_over_relaxation_time_1e10_W_per_m_K2_s": {"300 K": 11, "600 K": 36, "900 K": 65}, "doping_at_that_power_factor_per_cm3": {"300 K": 8e+20, "600 K": 1e+21, "900 K": 1e+21}, "seebeck_coefficient_at_that_power_factor_microvolt_per_K": {"300 K": 73, "600 K": 117, "900 K": 158}, "with_a_coefficient_of_at_least_100_microvolt_per_K": {"highest_power_factor_over_relaxation_time_1e10_W_per_m_K2_s": {"300 K": 11}, "doping_at_that_power_factor_per_cm3": {"300 K": 4e+20}, "seebeck_coefficient_at_that_power_factor_microvolt_per_K": {"300 K": 101}}, "gap_of_these_bands_eV": 2.65}, "structure": {"cell": {"a": 3.075, "c": 5.048}, "sites": [["Si", "2b", "1/3", "2/3", 0], ["C", "2b", "1/3", "2/3", 0.3758]], "relaxed_in": "r²SCAN", "starting_structure": "a measured one from the Crystallography Open Database"}, "ground_state": {"method": "r²SCAN", "program": "our DFT code", "energy_above_hull_meV_per_atom": 0, "magnetic_order": "none"}, "notes_on_the_results": {"notes": ["The bands have a gap of 2.65 eV, against a gap of 2.65 eV without spin–orbit coupling.", "Within 0.3 eV of their top, the valence bands have maxima at Γ (one valley, shared by 2 bands) and at Γ (one valley, 0.12 eV lower).", "The highest power factor is sought among the dopings of 10¹⁷ to 10²¹ per cm³ that give the coefficient the carriers' own sign, and leave the Fermi level within 0.5 eV of the gap. At 600 and 900 K it is still rising at one of those limits. At 300 K its coefficient is under 100 μV/K in size, so the carriers' own conduction of heat would leave a poor thermoelectric.", "The remaining notes are on the crystal's structure and ground state.", "Another structure of this formula is level with the crystal within the error of its estimate. The estimate rests on a stored DFT result in VASP's r²SCAN, shifted by a fit to the scale of our DFT code's r²SCAN. Only the shift depends on a structure that a learned potential relaxed."], "on_the_method": {"known_error": "In our only tests with gaps over 1 eV in r²SCAN, on three oxides and TiCoSb, whose gaps reach 2.2 eV, it fell short of all 14 measured coefficients, typically by a third."}}, "run_times": {"this_property": ["Our DFT code, r²SCAN+SOC single point with band energies, 3 runs (4 atoms, 320 k-points): from 6 s (bands at 30 k-points) to 18 s (bands at 95 k-points) on 4 vCPUs (Intel Xeon), summing to 35 s.", "BoltzTraP2, band interpolation and Boltzmann transport (4 atoms, 12 bands, 178 irreducible k-points): 15 s on 4 vCPUs (AMD EPYC).", "BoltzTraP2, band interpolation and search for valleys (4 atoms, 12 bands, 178 irreducible k-points): 8 s on 4 vCPUs (AMD EPYC).", "Together these used 3.9 vCPU-minutes."]}}